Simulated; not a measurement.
{"formula": "La3SnO6", "space_group": "R-3", "property": "relaxed structure and formation energy", "method": {"name": "r²SCAN", "program": "dft", "known_error": "On oxides and halides in our tests, it missed measured formation enthalpies by 0.07 eV per atom and volumes by 1% on average. Its competing phases and elements may have used any of our builds. Put on one zero, their energies agreed within 0.13 meV per atom in nine of ten, but about one magnetic run in fifty ended in another state."}, "notes": ["A learned potential took the relaxation's first steps, and DFT finished it. No distortion of lower symmetry was looked for, except any that an order of spins or orbitals brings, so the crystal may be unstable against one.", "The values with spin–orbit coupling rest on a further run, with no atom moved. All the others leave it out.", "The hull is built from a list of measured and predicted phases of these elements, in the same method. Most of those were relaxed by a learned potential and then loosely by DFT, which in a few left the potential's cell as it was.", "A label such as Sn1 counts that element's sites, in the structure's order.", "The formation energy is relative to double hcp La, grey Sn and O₂ molecules.", "Our list of phases has no other structure of this formula, so none was compared.", "The gap in r²SCAN is typically 20 to 30% too narrow, by our tests."], "structure": {"cell": {"a": 10.299, "c": 11.44}, "sites": [["La", "18f", 0.0394, 0.2662, 0.203], ["Sn", "3a", 0, 0, 0], ["Sn", "3b", 0, 0, 0.5], ["O", "18f", 0.0274, 0.1756, 0.8899], ["O", "18f", 0.0363, 0.2359, 0.4068]], "relaxed_in": "r²SCAN", "before_relaxation": {"source": "a calculated one from the Alexandria database", "space_group": "R-3", "cell": {"a": 10.341, "c": 11.516}, "sites": [["La", "18f", 0.0399, 0.2665, 0.2034], ["Sn", "3a", 0, 0, 0], ["Sn", "3b", 0, 0, 0.5], ["O", "18f", 0.0279, 0.1768, 0.8881], ["O", "18f", 0.0362, 0.2369, 0.4063]]}}, "values": {"formation_energy_eV_per_atom": -3.128, "energy_above_hull_meV_per_atom": 104, "cohesive_energy_eV_per_atom": 6.34, "band_gap_eV": 2.57, "gap_is_direct": false, "least_direct_gap_eV": 2.69, "density_g_per_cm3": 5.99, "volume_Å3_per_atom": 17.52, "magnetic_order": "none", "formation_energy_with_spin_orbit_eV_per_atom": -3.126, "band_gap_with_spin_orbit_eV": 2.56, "least_direct_gap_with_spin_orbit_eV": 2.68, "dimensions_of_bonding": 3, "is_polar": false, "nearest_neighbours_Å": {"Sn–O": 2.1, "La–O": 2.35}, "neighbours": {"La": "6 O at 2.35 to 2.55 Å", "Sn1": "6 O at 2.10 Å [SnO₆ octahedron]", "Sn2": "6 O at 2.50 Å", "O1": "1 Sn at 2.10 Å and 3 La (1 at 2.48, 1 at 2.51 and 1 at 2.55 Å)", "O2": "3 La (1 at 2.35, 1 at 2.37 and 1 at 2.42 Å) and 1 Sn at 2.50 Å"}, "shortest_distances_of_other_pairs_Å": {"La–Sn": 3.46, "La–La": 3.75}, "lowest_mixture_of_other_formulas": [{"formula": "La2O3", "space_group": "P-3m1", "share_of_atoms": 0.562, "formation_energy_eV_per_atom": -3.683, "structure_is_from": "the Materials Project"}, {"formula": "La2Sn2O7", "space_group": "Fd-3m", "share_of_atoms": 0.412, "formation_energy_eV_per_atom": -2.813, "structure_is_from": "the Materials Project"}, {"formula": "Sn", "share_of_atoms": 0.025}], "energy_above_that_mixture_meV_per_atom": 104}, "notes_on_the_results": {"notes": ["Through its 6 O, La shares edges with 4 La and 2 Sn, and corners with 4 La (La–O–La 124 to 126°) and 2 Sn. Through its 6 O, each Sn shares edges with 6 La, and corners with 6 La.", "No moments survive from a start with parallel spins.", "The band gap is indirect, from the zone-boundary point k = (0, 1, 0.5) to a point near k = (0.03, 0.01, 0.44). The least direct gap lies at the zone-boundary point k = (0, 1, 0.5). Here k is in the reciprocal axes of the conventional cell."]}, "run_times": {"relaxation_and_ground_state": ["The learned potential PET-MAD, first guess at the structure, which DFT may not use (20 atoms): 13 s on 4 vCPUs (AMD EPYC).", "r²SCAN single point, 2 runs (20 atoms): 14 s (32 k-points, spin-polarised) and 20 s (3×3×3 k-mesh) on 4 vCPUs.", "r²SCAN single point (20 atoms, 128 k-points): 9 s on 16 vCPUs (AMD EPYC).", "r²SCAN relaxation (20 atoms, 32 k-points, 7 steps): 9 s on 16 vCPUs (AMD EPYC).", "r²SCAN single point with band energies, 2 runs (20 atoms, 32 k-points): 9 s (bands at 33 k-points) and 13 s (bands at 49 k-points) on 16 vCPUs (AMD EPYC).", "r²SCAN single point with band energies (20 atoms, 32 k-points, bands at 15 k-points): 41 s on 4 vCPUs (Intel Xeon).", "r²SCAN+SOC single point with band energies (20 atoms, 3×3×3 k-mesh, bands at 10 k-points): 28 s on 16 vCPUs (AMD EPYC).", "Together these used 24 vCPU-minutes."]}}